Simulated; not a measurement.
{"reaction": "[W(OMe)5]2 → 2 W(OMe)5", "what": "Splitting the dimer of pentamethoxotungsten, in the gas", "ligands": {"OMe": "methoxo"}, "about": "Each species is calculated as one uncharged molecule in vacuum, in its lowest form found, whatever its form in a real solid, liquid or vapour. Molecules are chosen to fill series, and some have never been made.", "series": ["Splitting the dimer of M(OMe)5, in the gas", "Splitting the dimer of WZ5, in the gas"], "method": {"program": "The DFT code, in Gaussian basis sets, with all electrons and scalar relativity (X2C).", "structures": "Shapes, conformers and spins were searched with the learned potential OrbMol-v2. The lowest few of each spin were then relaxed in PBE0-D3(BJ), which also gave the harmonic vibrations. That used x2c-TZVPPall on C and H, and the energies' basis on other atoms.", "energies": "Single points on those structures, each with a search for lower electronic states, in x2c-TZVPPall (quadruple zeta from K on) with added diffuse functions, and with no counterpoise correction. Open shells are unrestricted, and so is a singlet where that lowers it. Each species has the spin that is lowest in ωB97M-V, which is the main method. ωB97M(2) is a double hybrid. Its second-order term can fail badly for a partly filled d shell, above all in the first row.", "thermal_terms": "An ideal gas at 1 bar, of rigid rotors with PBE0-D3(BJ)'s unscaled harmonic vibrations. The entropy of modes under about 100 cm⁻¹ is damped by Grimme's formula. Only one conformer counts, so entropies and free energies of floppy molecules are rough. All the methods share these terms, and the spin–orbit shift.", "charges_and_bond_orders": "Intrinsic charges and spin populations come from the DFT code's own form of intrinsic atomic orbitals, and bond orders are Wiberg–Mayer indices in similar orbitals.", "spin_orbit_coupling": "Its shift is that of self-consistent two-component PBE0, in a triple-zeta basis with spin–orbit core potentials on heavy atoms. A light degenerate radical has its first-order lowering instead, and a free F, Cl or Br atom has its hydride's shift plus that lowering (an atom's from the DFT code's built-in PBE atom)."}, "check_against_measurements": "This reaction counts as unchecked, as the check had too few cases like it. On 20 measured enthalpies of splitting dimers (halides of Li, Na, K, Al, Ga, In, Sn and Fe, and Al2Me6), ωB97M-V is off by a mean of 5 kJ/mol (3.1%), and passes the marks that were set beforehand.", "check_of_the_search": "Of 139 random reactions that were searched again, with 2.5 times the effort and other random starts, 0 of 263 species and 2 of 32 saddles came out over 4 kJ/mol lower. The largest fall in a barrier was 41 kJ/mol (13%). The reaction enthalpies moved by a mean of 0.1 kJ/mol (0.04%). That leaves out 1 whose repeat hadn't ended.", "doubts": ["Some of these results are doubtful; see the notes after them."], "products_less_reactants": {"enthalpy_at_298_K_kJ_per_mol": {"ωB97M-V": 168.4, "PBE0-D3(BJ)": 140.1, "r²SCAN-D4": 156.8, "ωB97M(2)": 172.2}, "agreement": "The 4 values agree on its sign. They span 32 kJ/mol, or 19% of ωB97M-V's.", "its_parts_kJ_per_mol": {"ωB97M-V electronic energy": 174.7, "spin–orbit shift": -0.7, "PBE0-D3(BJ) zero-point energy": -6.7, "heating to 298 K": 1.1}, "PBE0-D3(BJ)_entropy_at_298_K_J_per_mol_K": 246, "ωB97M-V_Gibbs_energy_at_1_bar_kJ_per_mol": {"298 K": 95, "500 K": 45, "700 K": -3}, "D3(BJ)_dispersion's_part_of_PBE0's_value_kJ_per_mol": 50.5}, "ceilings_on_the_rate": {"method": "A rough ceiling, as no path was searched: the equilibrium constant, times the rate at which the two products would rejoin if every collision of hard spheres 5 Å across did so, and at most kT/h. A barrier to rejoining, a change of spin or the need to line up makes the real rate lower, perhaps by powers of ten. It's the forward rate alone, in the high-pressure limit, so a small molecule at a reactor's pressure can be far slower, and a surface far faster. The rates aren't checked against measurements, and an error of 10 kJ/mol changes one 8-fold at 300 °C. The methods share their entropies, whose error can be tenfold too, and isn't in the spread.", "200 °C": {"log10_of_the_rate_per_s": {"ωB97M-V": 3.4, "PBE0-D3(BJ)": 6.6, "r²SCAN-D4": 4.7, "ωB97M(2)": 3.0}, "spread_across_methods_in_powers_of_ten": 3.5, "in_ωB97M-V": {"set_by": "the products' parting", "ΔH_kJ_per_mol": 166, "log10_of_the_prefactor_of_exp(−ΔH/RT)_per_s": 21.8}}, "300 °C": {"log10_of_the_rate_per_s": {"ωB97M-V": 6.6, "PBE0-D3(BJ)": 9.2, "r²SCAN-D4": 7.7, "ωB97M(2)": 6.3}, "spread_across_methods_in_powers_of_ten": 2.9, "in_ωB97M-V": {"set_by": "the products' parting", "ΔH_kJ_per_mol": 164, "log10_of_the_prefactor_of_exp(−ΔH/RT)_per_s": 21.6}}, "400 °C": {"log10_of_the_rate_per_s": {"ωB97M-V": 8.8, "PBE0-D3(BJ)": 11.0, "r²SCAN-D4": 9.7, "ωB97M(2)": 8.5}, "spread_across_methods_in_powers_of_ten": 2.5, "in_ωB97M-V": {"set_by": "the products' parting", "ΔH_kJ_per_mol": 163, "log10_of_the_prefactor_of_exp(−ΔH/RT)_per_s": 21.5}}}, "species": [{"species": "[W(OMe)5]2", "name": "pentamethoxotungsten dimer", "formula": "C10H30O10W2", "spin": "triplet", "⟨S²⟩_in_ωB97M-V": 2.006, "spins_tried": ["singlet", "triplet"], "electronic_energies_of_other_low_spins_over_this_one_kJ_per_mol": {"singlet": {"ωB97M-V": 0.8, "PBE0-D3(BJ)": -36.5, "r²SCAN-D4": -59.6, "ωB97M(2)": -50.6}}, "starts_relaxed": {"by the learned potential": 94, "by DFT, until clearly higher": 6}, "in_PBE0-D3(BJ)": {"bonds_to_the_centre": [{"ligand": "OMe", "count": 6, "distances_Å": {"W–O": 1.895}, "bond_order": 0.88, "relaxed_force_constant_N_per_m": 305, "ligand's_intrinsic_charge_e": -0.34}, {"ligand": "OMe", "count": 2, "binds": "bridging", "distances_Å": {"W–O": [2.08, 2.111]}, "sum_of_those_bonds'_orders": 0.86, "ligand's_intrinsic_charge_e": -0.39}, {"ligand": "OMe", "count": 2, "distances_Å": {"W–O": 1.923}, "bond_order": 0.83, "relaxed_force_constant_N_per_m": 300, "ligand's_intrinsic_charge_e": -0.4}], "angles_degrees": {"O–W–O": [75, 86, 88, 89, 91, 92, 93, 99, 101, 166, 167, 172]}, "distance_between_the_centres_Å": 3.333, "bond_order_between_the_centres": 0.0, "centre's_charge_e": {"intrinsic": 1.82, "Bader": 2.87}, "centre's_intrinsic_spin_population": 0.9, "dipole_moment_D": 0.01, "highest_filled_level_eV": -4.75, "orbital_gap_eV": 3.36, "zero_point_energy_kJ_per_mol": 1108.6, "entropy_at_298_K_J_per_mol_K": 904, "strongest_harmonic_infrared_bands_[cm⁻¹,km/mol]": [[514, 624], [1111, 780], [1146, 568], [1189, 375], [3011, 475]], "atoms_Å": "W 0.000 0.000 0.000; C -0.481 3.007 0.191; O 0.286 1.850 0.294; H -1.502 2.824 0.544; H -0.035 3.797 0.801; H -0.518 3.348 -0.848; C 2.805 -0.633 -1.219; O 1.526 -0.055 -1.412; H 3.363 -0.586 -2.155; H 3.338 -0.082 -0.443; H 2.706 -1.673 -0.901; C -2.110 -0.733 2.007; O -1.664 0.085 0.961; H -3.188 -0.894 1.912; H -1.611 -1.709 2.003; H -1.925 -0.255 2.975; C -1.577 -2.373 -1.028; O -0.449 -1.768 -0.478; H -1.623 -2.171 -2.102; H -1.526 -3.453 -0.871; H -2.490 -1.989 -0.559; C 1.268 0.153 2.699; O 1.209 -0.385 1.408; H 0.470 -0.245 3.334; H 2.229 -0.104 3.150; H 1.172 1.244 2.660; W 0.622 0.510 -3.234; C 1.103 -2.496 -3.424; O 0.335 -1.340 -3.529; H 1.141 -2.837 -2.385; H 2.124 -2.314 -3.778; H 0.657 -3.288 -4.033; C -2.182 1.145 -2.015; O -0.905 0.564 -1.822; H -2.742 1.097 -1.081; H -2.716 0.595 -2.793; H -2.082 2.185 -2.332; C 2.732 1.245 -5.239; O 2.286 0.426 -4.194; H 3.809 1.410 -5.142; H 2.230 2.219 -5.237; H 2.552 0.766 -6.208; C 2.197 2.884 -2.207; O 1.069 2.278 -2.757; H 2.243 2.683 -1.133; H 2.145 3.964 -2.365; H 3.110 2.500 -2.676; C -0.647 0.349 -5.932; O -0.587 0.894 -4.642; H -1.601 0.620 -6.390; H -0.570 -0.743 -5.885; H 0.162 0.729 -6.563"}}, {"species": "W(OMe)5", "name": "pentamethoxotungsten", "formula": "C5H15O5W", "spin": "doublet", "⟨S²⟩_in_ωB97M-V": 0.753, "starts_relaxed": {"by the learned potential": 40, "by DFT, until clearly higher": 1}, "in_PBE0-D3(BJ)": {"bonds_to_the_centre": [{"ligand": "OMe", "count": 1, "distances_Å": {"W–O": 1.94}, "bond_order": 0.79, "relaxed_force_constant_N_per_m": 326, "ligand's_intrinsic_charge_e": -0.42}, {"ligand": "OMe", "count": 2, "distances_Å": {"W–O": 1.886}, "bond_order": 0.92, "relaxed_force_constant_N_per_m": 393, "ligand's_intrinsic_charge_e": -0.35}, {"ligand": "OMe", "count": 1, "distances_Å": {"W–O": 1.858}, "bond_order": 0.95, "relaxed_force_constant_N_per_m": 390, "ligand's_intrinsic_charge_e": -0.32}, {"ligand": "OMe", "count": 1, "distances_Å": {"W–O": 1.926}, "bond_order": 0.81, "relaxed_force_constant_N_per_m": 351, "ligand's_intrinsic_charge_e": -0.39}], "angles_degrees": {"O–W–O": [88, 89, 90, 92, 93, 118, 120, 122, 175]}, "centre's_charge_e": {"intrinsic": 1.82, "Bader": 2.8}, "centre's_intrinsic_spin_population": 0.89, "dipole_moment_D": 1.16, "highest_filled_level_eV": -4.71, "orbital_gap_eV": 3.33, "zero_point_energy_kJ_per_mol": 551.0, "entropy_at_298_K_J_per_mol_K": 575, "strongest_harmonic_infrared_bands_[cm⁻¹,km/mol]": [[554, 213], [1092, 323], [1105, 630], [3002, 199], [3031, 251]], "atoms_Å": "W 0.000 0.000 0.000; C -1.371 2.407 -1.278; O -1.406 1.233 -0.516; H -2.084 3.132 -0.872; H -0.371 2.851 -1.279; H -1.658 2.199 -2.315; C 2.622 1.455 -0.081; O 1.233 1.389 -0.329; H 3.010 0.501 0.278; H 2.814 2.230 0.666; H 3.129 1.733 -1.008; C -1.505 -1.266 -2.278; O -0.439 -1.183 -1.364; H -2.209 -0.444 -2.123; H -2.022 -2.218 -2.141; H -1.109 -1.223 -3.295; C -1.893 0.532 2.279; O -0.770 -0.102 1.711; H -2.559 -0.231 2.689; H -2.428 1.125 1.535; H -1.562 1.180 3.094; C 1.359 -2.250 1.441; O 1.441 -1.111 0.633; H 2.342 -2.475 1.864; H 0.646 -2.100 2.260; H 1.032 -3.115 0.852"}}], "notes_on_the_results": {"doubts": ["The methods disagree on the spin of [W(OMe)5]2: the singlet is lower in PBE0-D3(BJ) and r²SCAN-D4 and ωB97M(2). Every value is for the triplet."], "remarks": ["The dimer is bridged by 2 OMe."]}, "run_times": ["search over shapes, conformers and spins, with the learned potential OrbMol-v2, 2 runs (26 to 52 atoms): 187 to 3,058 s each on 4 vCPUs (Intel Xeon).", "PBE0-D3(BJ) relaxations and vibrations, in the DFT code (52 atoms): 1,211 s on one H200.", "single points in four functionals, with PBE0's charges and bond orders, in the DFT code, 2 runs (52 atoms): 1,024 to 1,878 s each on 32 vCPUs (AMD EPYC, Intel Xeon).", "PBE0-D3(BJ) relaxations and vibrations, in the DFT code (26 atoms): 643 s on 16 vCPUs (AMD EPYC).", "single points in four functionals, with PBE0's charges and bond orders, in the DFT code, 2 runs (26 atoms): 276 to 379 s each on 16 vCPUs (AMD EPYC).", "PBE0-D3(BJ) relaxation along soft imaginary modes, and vibrations, in the DFT code (26 atoms): 1,225 s on 16 vCPUs (AMD EPYC).", "PBE0 single points without and with spin–orbit coupling, in the DFT code (52 atoms): 1,360 s on 32 vCPUs (AMD EPYC).", "PBE0 single points without and with spin–orbit coupling, in the DFT code (26 atoms): 528 s on 8 vCPUs (Intel Xeon)."]}